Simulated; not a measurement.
{"formula": "Co13Ir2", "space_group": "P-1", "property": "plasma frequency and Fermi velocity", "method": {"name": "r²SCAN", "program": "The DFT code and BoltzTraP2 26.3.1", "known_error": "In our tests on 28 metals, its plasma frequencies missed the measured ones by 13% in the median and were mostly too high, most of all in the magnets Fe and FeSn, at 1.7 and 2.6 times the measured."}, "notes": ["The sums over the Fermi surface are at 300 K, without spin–orbit coupling. The plasma frequency is Drude's, unscreened. All electrons are taken to have one mean free path λ, which isn't calculated. Correlations that make electrons heavier are left out.", "These are the figures of the magnetic order that is given, and can change much with that order.", "The remaining notes are on the crystal's structure and ground state.", "r²SCAN puts the magnetic metals Cr, Fe and Co too low in energy beside many of their compounds, so one that has been made can seem unstable, most of all where that element is among its competing phases.", "The magnetic orders were compared without spin–orbit coupling, which is strong on Ir, and can change which is lowest.", "r²SCAN can give a metal moments that are too large, or that the real one lacks, and can choose the wrong order."], "caution": "Some of these results are doubtful; see the notes after them.", "structure": {"cell": {"a": 4.383, "b": 5.679, "c": 7.57, "alpha": 72.52, "beta": 73.49, "gamma": 82.7}, "sites": [["Co", "1a", 0, 0, 0], ["Co", "2i", 0.0691, 0.3967, 0.7422], ["Co", "2i", 0.2016, 0.2054, 0.1926], ["Co", "2i", 0.2675, 0.6003, 0.9352], ["Co", "2i", 0.3328, 0.9974, 0.6749], ["Co", "2i", 0.4054, 0.4002, 0.3922], ["Co", "2i", 0.4683, 0.8003, 0.1278], ["Ir", "2i", 0.1371, 0.7946, 0.4647]], "relaxed_in": "r²SCAN", "starting_structure": "a calculated one from the Alexandria database"}, "values": {"plasma_frequency_eV": 5.43, "rms_fermi_velocity_1e5_m_per_s": 4.3, "resistivity_times_mean_free_path_1e-16_ohm_m2": 8.56, "lowest_plasma_frequency_eV": 5.08, "highest_plasma_frequency_eV": 5.66, "resistivity_times_mean_free_path_along_best_axis_1e-16_ohm_m2": 8.1, "resistivity_times_mean_free_path_along_worst_axis_1e-16_ohm_m2": 9.33, "spin_polarisation_of_current_percent": 25}, "ground_state": {"method": "r²SCAN", "program": "dft", "energy_above_hull_meV_per_atom": 21, "magnetic_order": "ferromagnetic"}, "notes_on_the_results": {"notes": ["The plasma frequency is 5.66 eV at 31° from [11−1], 5.54 at 13° from c and 5.08 at 14° from [1−10], with a root mean square of 5.43.", "The resistivity times λ is 8.10 × 10⁻¹⁶ Ω m² at 12° from [110], 8.35 at 11° from [10−1] and 9.33 at 24° from [1−10], with a harmonic mean of 8.56.", "The mean plasma frequency is 4.30 eV for the majority spin and 3.32 eV for the minority spin, which add in squares. In these sums the two spins have 0.14 and 0.56 states per eV and atom, with root-mean-square velocities of 7.54 and 2.94 × 10⁵ m/s. With one relaxation time, the current's spin polarisation is 25%, in favour of the majority spin.", "A check of the slopes at some points suggests that the interpolation makes the plasma frequency about 5% too low."]}, "run_times": {"this_property": ["r²SCAN single point with band energies, 95 runs (15 atoms, 576 k-points, spin-polarised): from 76 s to 2.3 min (both of those: bands at 259 k-points) on 16 vCPUs (AMD EPYC), summing to 2.8 h.", "BoltzTraP2, band interpolation and Boltzmann transport, 3 runs (15 atoms): from 19 s (23 bands, 232 irreducible k-points) to 44 s (24 bands, 1,696 irreducible k-points) on 4 vCPUs (AMD EPYC), summing to 83 s.", "BoltzTraP2, band interpolation and Boltzmann transport, 2 runs (15 atoms, 24 bands): 72 s (5,102 irreducible k-points) and 17 min (14,491 irreducible k-points) on 32 vCPUs.", "Together these used 55 vCPU-hours."]}}